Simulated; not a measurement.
{"formula": "Na2LaAcTe4", "space_group": "P2/m", "property": "effective masses", "method": {"name": "r²SCAN+rVV10 without spin–orbit coupling or phonons, as the bare bands' conductivity masses, averaged over each edge's carriers at 300 K", "program": "The DFT code and BoltzTraP2 26.3.1", "known_error": "In our tests against HSE06 with spin–orbit coupling, r²SCAN's mean masses were 8% off for the electrons of 12 semiconductors and 13% off for the holes of nine, which were mostly too light."}, "notes": ["A carrier's mass is the harmonic mean over directions.", "The distance to the next band is the least at one k-point, among the states within 0.1 eV of the edge.", "Spin–orbit coupling on its heavy atoms can change the masses markedly.", "Coordinates of k are in the reciprocal axes of the conventional cell.", "The remaining notes are on the crystal's structure and ground state.", "The gap in r²SCAN+rVV10 is typically 20 to 30% too narrow, by our tests.", "With spin–orbit coupling a gap in r²SCAN+rVV10 is usually too narrow, so it needn't be nearer the real one than the gap without."], "values": {"electron_mass_mₑ": 0.54, "electron_masses_by_direction_mₑ": {"at 14° from [10−1]": 0.48, "along b": 0.55, "at 15° from [101]": 0.6}, "electron_density_of_states_mass_mₑ": 0.82, "effective_density_of_conduction_states_at_300_K_per_cm3": 1.9e+19, "conduction_bottom_at": "zone-boundary point k = (0.5, 0.5, −0.5)", "distance_to_the_next_conduction_band_eV": 0.04, "hole_mass_mₑ": 1.0, "hole_masses_by_direction_mₑ": {"normal to the bc plane": 0.52, "along c": 1.9, "along b": 1.9}, "hole_density_of_states_mass_mₑ": 2.6, "effective_density_of_valence_states_at_300_K_per_cm3": 1e+20, "valence_top_at": "near k = (0.03, 0.09, −0.04)", "distance_to_the_next_valence_band_eV": 0.02}, "structure": {"cell": {"a": 7.894, "b": 4.683, "c": 8.115, "beta": 110.03}, "sites": [["Na", "1a", 0, 0, 0], ["Na", "1f", 0, 0.5, 0.5], ["La", "1e", 0.5, 0.5, 0], ["Ac", "1g", 0.5, 0, 0.5], ["Te", "2m", 0.2528, 0, 0.7573], ["Te", "2n", 0.2484, 0.5, 0.2429]], "relaxed_in": "r²SCAN+rVV10", "starting_structure": "a calculated one from the Alexandria database"}, "ground_state": {"method": "r²SCAN+rVV10", "program": "dft", "energy_above_hull_meV_per_atom": 3, "magnetic_order": "none"}, "run_times": {"this_property": ["r²SCAN+rVV10 single point with band energies, 6 runs (8 atoms, 32 k-points): from 13 s (bands at 63 k-points) to 51 s (bands at 272 k-points) on 16 vCPUs, summing to 2.2 min.", "r²SCAN+rVV10 single point with band energies (8 atoms, 32 k-points, bands at 1 k-point): 37 s on 4 vCPUs (Intel Xeon).", "BoltzTraP2, band interpolation and Boltzmann transport (8 atoms, 6 bands, 633 irreducible k-points): 40 s on 4 vCPUs (Intel Xeon).", "Together these used 40 vCPU-minutes."]}}